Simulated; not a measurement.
{"material": "amorphous SiO₂/largely crystalline HfO₂ with an oxide layer of 75% Zr and 25% Sn", "family": "dipole layers between amorphous silica and largely crystalline hafnia", "design": {"dopant": "Zr", "codopant": "Sn", "share": 25}, "added_cations_1e14_per_cm2": {"Sn": 1.81, "Zr": 5.44}, "method": "Learned potentials made this structure. NEP89 quenched the two films, and PET-MAD relaxed them, and then, with every mass set to 25 u, melted the middle of the stack at 5000 K, held it at 3200 K for 4.5 ps, cooled it to 1400 K in 9 ps and then to 100 K, and relaxed it. r²SCAN at 500 eV (PAW, Γ point, dipole correction) then relaxed it for up to 12 steps, towards 0.12 eV/Å. Atoms tagged 0 stayed where the potentials put them, and those tagged 2 moved as one body. The undoped stacks' and crystalline oxides' values were calculated beforehand in the DFT code, with the same PAW files. A threshold shift is the vacuum step of a blank, which is the same stack with a layer of HfO₂, less this stack's.", "check_against_measurements": "This method missed its check: for six elements, differences between mean shifts were 0.32 V off, where 0.25 was allowed and predicting no change gives 0.44. That supports a large change's direction, and not its size. The other quantities are unchecked. No measured shift was compared for Sn. No measured shift was compared for Zr.", "limits": "There is no silicon channel, gate metal or fixed charge, and the layer was put at the interface by hand. The potentials have no explicit long-range electrostatics. PET-MAD's energies favour large dipoles more than r²SCAN's do, so it probably exaggerates differences between layers. The slab's free faces can set its gap. The melt's height is fixed by an assumed volume for each oxide, which the added thickness mostly repeats.", "note": "This is one small glass. Its step scatters from glass to glass by 0.6 to 1.2 V, depending on the layer, so only the mean of many is a prediction. A state's shares are as the DFT code divides it among the atoms, and another division would give other shares.", "zero_of_the_shifts": "The blank only adds HfO₂ to HfO₂, which should shift nothing, yet its vacuum step lies 0.26 ± 0.05 V from that of the stack with no layer, for an unknown cause. So the zero of these shifts is unsure by about that much, and those from the blank were mostly more negative than the measured ones. This layer's mean shift is negative from the blank and positive from the stack with no layer, so the calculation doesn't show which way it moves a threshold.", "threshold_shift_of_all_cells_V": {"mean": -0.15, "standard_error": 0.069, "cells": 124, "mean_from_the_stack_with_no_layer": 0.107}, "r2SCAN": {"vacuum_step_hafnia_less_silica_eV": -1.497, "slab_gap_eV": 3.781, "highest_filled_state_shares": {"Si": 0.0, "O": 0.94, "Hf": 0.05, "Zr": 0.01, "Sn": 0.0}, "lowest_empty_state_shares": {"Si": 0.04, "O": 0.49, "Hf": 0.04, "Zr": 0.18, "Sn": 0.26}, "threshold_shift_V": -0.416, "largest_force_left_eV_per_angstrom": 0.094, "dopants": {"Sn": {"effective_coordination_number": 4.84, "oxygen_bond_angstrom": 2.014, "share_of_its_oxygens_on_Si": 0.5, "share_of_its_oxygens_on_Hf": 0.2}, "Zr": {"effective_coordination_number": 5.63, "oxygen_bond_angstrom": 2.117, "share_of_its_oxygens_on_Si": 0.32, "share_of_its_oxygens_on_Hf": 0.48}}, "Si_O_Si_bridges": 41, "oxygens_on_one_Si": 14, "O_O_bonds": 0}, "structure_from_the_learned_potentials": {"cell_angstrom": [10.5, 10.5, 29.0], "elements": "Si Si O O O O Si Si O Si Si Si O O Si O O O O O Si Si Si O Si Si O O Si Si O Si O O O O O Si Si O O O O O O O O O O O Si O Si O O O Si O O O Si O O O O O O O O Si Si O O O O O O O O Hf Hf O Hf Hf O O Hf O O Hf Hf O O O Hf O O O O O O O Hf O O Hf Hf Hf Hf O O Hf Hf O O O Hf Hf O O O O O O Hf O O Hf Hf O O O O Hf O O Hf O O O Hf O Hf O Zr Zr Sn O O O O Zr O Zr Zr O O Zr O O O O O Sn O O O O", "tags": "010100010111011111010101011000001110111100011011101101011010000110011010122222112222222112211212121211111112222112212221112122121212211111221111111111111111111111111111", "positions_angstrom": [[0.085, 1.847, 6.202], [0.985, 8.021, 9.143], [5.733, 1.923, 8.865], [1.521, 2.655, 10.678], [9.48, 2.924, 5.571], [9.494, 8.159, 6.142], [8.336, 3.964, 6.198], [1.217, 7.877, 16.476], [6.788, 7.422, 5.912], [3.019, 2.497, 11.226], [6.896, 2.086, 10.021], [3.699, 10.348, 12.515], [6.843, 3.628, 5.623], [9.442, 5.589, 14.17], [5.092, 8.231, 11.125], [2.919, 3.039, 12.759], [5.593, 6.859, 11.795], [10.176, 9.724, 12.657], [8.656, 5.58, 6.094], [7.786, 7.716, 13.238], [0.212, 9.227, 6.493], [0.138, 3.308, 11.147], [4.4, 2.756, 8.47], [8.155, 2.342, 16.398], [8.275, 7.118, 6.574], [8.835, 7.247, 9.645], [1.206, 8.708, 10.601], [4.267, 8.167, 5.131], [3.259, 9.254, 5.881], [3.869, 7.798, 8.249], [1.657, 8.867, 5.77], [5.261, 3.991, 5.884], [5.441, 3.226, 12.945], [7.977, 6.419, 10.742], [0.031, 7.238, 12.495], [4.216, 2.88, 5.259], [3.797, 8.863, 11.871], [6.564, 10.5, 12.362], [7.17, 6.642, 12.165], [3.835, 3.175, 9.949], [1.594, 2.156, 5.653], [10.28, 0.24, 6.006], [2.362, 7.375, 8.677], [4.788, 8.023, 9.558], [2.591, 10.464, 13.684], [8.092, 7.309, 8.194], [8.303, 1.658, 9.334], [3.464, 0.922, 11.325], [7.085, 3.488, 10.897], [3.715, 9.208, 7.452], [6.89, 3.689, 12.519], [9.142, 8.614, 10.505], [5.203, 6.975, 5.81], [7.144, 5.226, 12.917], [8.313, 3.641, 7.778], [6.384, 9.192, 11.407], [10.409, 8.596, 11.558], [0.012, 2.103, 7.804], [10.378, 6.814, 9.259], [4.516, 6.73, 7.25], [3.172, 1.799, 5.93], [5.078, 5.465, 5.184], [3.427, 1.845, 7.541], [0.206, 4.672, 11.977], [9.9, 3.723, 9.781], [3.462, 0.288, 5.374], [4.916, 3.97, 7.497], [10.228, 0.342, 14.922], [6.616, 1.139, 11.271], [9.313, 2.744, 8.672], [0.199, 5.744, 13.171], [0.502, 9.185, 8.112], [7.842, 9.372, 15.767], [4.284, 4.276, 22.056], [1.808, 2.521, 23.814], [4.617, 6.026, 23.868], [9.867, 2.518, 23.869], [1.808, 6.023, 23.815], [2.154, 9.254, 16.424], [9.137, 5.969, 18.25], [3.174, 9.522, 22.341], [7.057, 9.524, 23.813], [5.762, 7.772, 23.443], [0.51, 4.268, 23.444], [4.284, 0.774, 22.057], [1.756, 7.773, 21.855], [0.509, 7.769, 23.442], [5.688, 7.109, 18.064], [5.435, 1.101, 18.079], [0.513, 0.769, 23.444], [8.425, 9.522, 22.341], [8.135, 7.876, 18.223], [2.745, 6.008, 20.258], [9.537, 0.77, 22.056], [4.097, 2.644, 18.543], [7.007, 7.769, 21.856], [0.329, 2.722, 19.494], [1.808, 9.521, 23.814], [0.319, 7.986, 17.889], [7.058, 6.024, 23.815], [5.146, 4.363, 18.152], [2.848, 9.579, 20.115], [6.526, 4.425, 19.795], [2.376, 2.24, 15.468], [5.61, 6.046, 20.34], [1.708, 7.717, 19.709], [1.56, 4.359, 19.734], [3.173, 6.025, 22.341], [5.759, 0.772, 23.443], [4.616, 9.522, 23.868], [7.054, 2.521, 23.813], [4.068, 9.611, 18.242], [1.677, 0.388, 15.329], [9.867, 6.02, 23.866], [1.757, 4.272, 21.858], [5.419, 9.462, 16.699], [8.424, 2.519, 22.342], [8.424, 6.02, 22.341], [4.614, 2.525, 23.869], [8.108, 9.55, 20.24], [2.853, 2.543, 20.177], [10.49, 0.679, 18.092], [9.534, 4.268, 22.057], [8.168, 2.239, 20.099], [3.174, 2.524, 22.341], [7.006, 0.771, 21.857], [0.361, 9.474, 19.984], [5.759, 4.273, 23.444], [9.13, 2.365, 18.3], [7.004, 4.273, 21.858], [8.152, 6.098, 20.11], [1.757, 0.774, 21.856], [9.535, 7.771, 22.054], [6.664, 0.775, 19.801], [3.619, 4.471, 15.607], [0.338, 5.948, 19.422], [9.392, 9.504, 18.639], [10.367, 3.134, 14.82], [4.285, 7.774, 22.054], [9.867, 9.519, 23.868], [1.449, 0.787, 19.667], [7.928, 0.519, 18.168], [6.652, 7.656, 19.807], [5.541, 2.597, 20.038], [6.661, 7.673, 16.402], [4.068, 5.956, 17.157], [4.119, 2.97, 14.372], [3.196, 7.765, 18.306], [9.826, 2.114, 11.869], [2.535, 4.085, 17.981], [7.825, 0.17, 13.415], [1.493, 4.293, 15.726], [5.329, 1.856, 15.501], [9.134, 8.875, 14.212], [6.632, 0.694, 16.356], [1.978, 6.427, 16.504], [10.205, 4.52, 16.971], [8.684, 4.286, 15.433], [5.554, 9.469, 19.645], [7.916, 3.051, 13.689], [0.119, 8.063, 15.304], [1.479, 5.421, 14.097], [5.12, 6.702, 15.673], [9.382, 1.667, 13.68], [8.018, 6.034, 16.411], [8.113, 4.218, 18.449], [5.17, 0.127, 13.214], [2.864, 0.838, 18.173]]}, "structure_after_r2SCAN": {"cell_angstrom": [10.5, 10.5, 29.0], "elements": "Si Si O O O O Si Si O Si Si Si O O Si O O O O O Si Si Si O Si Si O O Si Si O Si O O O O O Si Si O O O O O O O O O O O Si O Si O O O Si O O O Si O O O O O O O O Si Si O O O O O O O O Hf Hf O Hf Hf O O Hf O O Hf Hf O O O Hf O O O O O O O Hf O O Hf Hf Hf Hf O O Hf Hf O O O Hf Hf O O O O O O Hf O O Hf Hf O O O O Hf O O Hf O O O Hf O Hf O Zr Zr Sn O O O O Zr O Zr Zr O O Zr O O O O O Sn O O O O", "tags": "010100010111011111010101011000001110111100011011101101011010000110011010122222112222222112211212121211111112222112212221112122121212211111221111111111111111111111111111", "positions_angstrom": [[0.085, 1.847, 6.202], [0.983, 8.03, 9.139], [5.733, 1.923, 8.865], [1.483, 2.691, 10.429], [9.48, 2.924, 5.571], [9.494, 8.159, 6.142], [8.336, 3.964, 6.198], [1.244, 7.778, 16.135], [6.788, 7.422, 5.912], [2.926, 2.472, 11.09], [6.917, 2.07, 9.962], [3.517, 10.359, 12.478], [6.843, 3.628, 5.623], [9.362, 5.492, 13.773], [5.0, 8.244, 11.146], [2.77, 3.043, 12.595], [5.505, 6.867, 11.795], [9.896, 9.914, 12.466], [8.656, 5.58, 6.094], [7.545, 7.642, 13.427], [0.212, 9.227, 6.493], [0.18, 3.407, 11.033], [4.4, 2.756, 8.47], [8.121, 2.18, 15.897], [8.275, 7.118, 6.574], [8.791, 7.267, 9.653], [1.142, 8.81, 10.568], [4.267, 8.167, 5.131], [3.259, 9.254, 5.881], [3.869, 7.798, 8.249], [1.657, 8.867, 5.77], [5.261, 3.991, 5.884], [5.329, 3.136, 12.677], [7.955, 6.504, 10.833], [-0.162, 7.413, 12.389], [4.216, 2.88, 5.259], [3.693, 8.86, 11.878], [6.425, 10.556, 12.364], [7.057, 6.619, 12.218], [3.842, 3.184, 9.926], [1.594, 2.156, 5.653], [10.28, 0.24, 6.006], [2.362, 7.375, 8.677], [4.763, 8.039, 9.569], [2.441, 10.509, 13.662], [8.092, 7.309, 8.194], [8.329, 1.623, 9.309], [3.309, 0.882, 11.233], [7.035, 3.528, 10.722], [3.715, 9.208, 7.452], [6.783, 3.647, 12.327], [9.029, 8.722, 10.36], [5.203, 6.975, 5.81], [6.964, 5.155, 12.886], [8.313, 3.641, 7.778], [6.277, 9.22, 11.462], [10.275, 8.765, 11.415], [0.012, 2.103, 7.804], [10.357, 6.847, 9.329], [4.516, 6.73, 7.25], [3.172, 1.799, 5.93], [5.078, 5.465, 5.184], [3.427, 1.845, 7.541], [0.39, 4.862, 11.678], [9.82, 3.798, 9.737], [3.462, 0.288, 5.374], [4.916, 3.97, 7.497], [10.203, 0.268, 14.775], [6.723, 1.158, 11.271], [9.313, 2.744, 8.672], [0.177, 5.847, 12.927], [0.502, 9.185, 8.112], [8.041, 9.226, 15.726], [4.013, 4.134, 21.56], [1.536, 2.378, 23.318], [4.345, 5.883, 23.372], [9.595, 2.376, 23.372], [1.536, 5.881, 23.318], [2.277, 9.072, 16.055], [8.904, 5.776, 17.859], [2.902, 9.38, 21.845], [6.785, 9.382, 23.316], [5.49, 7.629, 22.946], [0.239, 4.126, 22.947], [4.013, 0.631, 21.561], [1.485, 7.631, 21.359], [0.238, 7.627, 22.946], [5.729, 6.855, 17.51], [5.136, 0.865, 17.652], [0.241, 0.626, 22.948], [8.153, 9.379, 21.844], [8.081, 7.68, 17.858], [2.512, 5.849, 19.768], [9.265, 0.628, 21.56], [3.88, 2.503, 18.005], [6.735, 7.627, 21.359], [0.085, 2.578, 19.077], [1.536, 9.378, 23.318], [0.339, 8.01, 17.497], [6.787, 5.882, 23.319], [4.905, 4.225, 17.681], [2.621, 9.513, 19.55], [6.25, 4.313, 19.318], [2.331, 2.258, 15.252], [5.341, 5.953, 19.826], [1.572, 7.596, 19.222], [1.312, 4.233, 19.244], [2.902, 5.883, 21.845], [5.488, 0.629, 22.947], [4.344, 9.379, 23.372], [6.783, 2.378, 23.316], [3.907, 9.507, 17.67], [1.59, 0.427, 15.406], [9.596, 5.877, 23.37], [1.485, 4.13, 21.362], [5.417, 9.342, 16.185], [8.152, 2.376, 21.846], [8.152, 5.878, 21.844], [4.342, 2.383, 23.373], [7.866, 9.439, 19.73], [2.63, 2.359, 19.652], [10.328, 0.58, 17.542], [9.263, 4.125, 21.561], [7.93, 2.111, 19.651], [2.902, 2.382, 21.844], [6.735, 0.629, 21.36], [0.092, 9.429, 19.524], [5.487, 4.131, 22.948], [8.932, 2.272, 17.866], [6.732, 4.131, 21.362], [7.882, 5.872, 19.674], [1.485, 0.632, 21.36], [9.263, 7.628, 21.558], [6.413, 0.638, 19.323], [3.52, 4.484, 15.232], [0.12, 5.858, 18.966], [9.17, 9.397, 18.112], [10.337, 3.076, 14.526], [4.014, 7.631, 21.558], [9.595, 9.377, 23.371], [1.209, 0.654, 19.168], [7.704, 0.475, 17.712], [6.451, 7.534, 19.305], [5.299, 2.462, 19.522], [6.601, 7.532, 15.822], [4.011, 5.902, 16.705], [4.029, 2.932, 14.126], [3.22, 7.612, 17.954], [9.919, 2.219, 11.804], [2.274, 3.902, 17.524], [7.565, 0.187, 13.573], [1.388, 4.24, 15.433], [5.24, 1.936, 15.328], [9.147, 8.842, 14.089], [6.562, 0.59, 15.885], [1.894, 6.3, 16.274], [10.025, 4.383, 16.656], [8.578, 4.195, 15.027], [5.348, 9.286, 19.137], [7.854, 2.953, 13.378], [0.16, 7.959, 14.968], [1.406, 5.551, 13.904], [4.963, 6.711, 15.163], [9.35, 1.562, 13.513], [7.91, 5.902, 15.969], [7.821, 4.044, 17.944], [4.997, 0.233, 13.138], [2.554, 0.706, 17.501]]}, "run_times": ["melt and quench of 2 cells with the learned potential PET-MAD, 64 runs (168 atoms): 4,384 to 7,392 s each on 4 vCPUs (AMD EPYC).", "r²SCAN relaxation, 128 runs (168 atoms): 112 to 1,447 s each on 16 vCPUs (AMD EPYC, Intel Xeon).", "HSE06 single point, 4 runs (168 atoms): 461 to 690 s each on 16 vCPUs (AMD EPYC, Intel Xeon)."]}